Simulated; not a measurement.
{"formula": "TiPt6Cu5", "space_group": "Cmmm", "property": "relaxed structure and formation energy", "method": {"name": "r²SCAN", "program": "our DFT code", "known_error": "On alloys and other crystals with few anions or none in our tests, it missed measured formation enthalpies by 0.05 eV per atom and volumes by 1.5% on average. Its competing phases and elements may have used any of our builds. Put on one zero, their energies agreed within 0.13 meV per atom in nine of ten, but about one magnetic run in fifty ended in another state."}, "notes": ["A learned potential took the relaxation's first steps, and DFT finished it. No distortion of lower symmetry was looked for, except any that an order of spins or orbitals brings, so the crystal may be unstable against one.", "The values with spin–orbit coupling rest on a further run, with no atom moved. All the others leave it out. In our tests on six compounds, our DFT code and VASP differed by 0.01 eV per atom on average in the coupling's effect on the formation energy.", "The hull is built from a list of measured and predicted phases of these elements, in the same method. Most of those were relaxed by a learned potential and then loosely by DFT, which in a few left the potential's cell as it was.", "In our tests the cohesive energies of 22 transition metals missed by 0.4 eV per atom on average, and a compound carries its elements' errors in proportion.", "The states at the Fermi level are averaged over about 0.1 eV.", "A label such as Pt1 counts that element's sites, in the structure's order.", "The formation energy is relative to ω-Ti (lower in r²SCAN than its usual form), fcc Pt and fcc Cu.", "Our list of phases has no other structure of this formula, so none was compared."], "structure": {"cell": {"a": 3.904, "b": 11.707, "c": 7.206}, "sites": [["Ti", "2a", 0, 0, 0], ["Pt", "4l", 0, 0.5, 0.2439], ["Pt", "8n", 0, 0.1668, 0.2521], ["Cu", "2d", 0, 0, 0.5], ["Cu", "4i", 0, 0.3291, 0], ["Cu", "4j", 0, 0.3374, 0.5]], "relaxed_in": "r²SCAN", "before_relaxation": {"source": "a calculated one from the Alexandria database", "space_group": "Cmmm", "cell": {"a": 3.942, "b": 11.79, "c": 7.299}, "sites": [["Ti", "2a", 0, 0, 0], ["Pt", "4l", 0, 0.5, 0.2431], ["Pt", "8n", 0, 0.1668, 0.2518], ["Cu", "2d", 0, 0, 0.5], ["Cu", "4i", 0, 0.3298, 0], ["Cu", "4j", 0, 0.3373, 0.5]]}}, "values": {"formation_energy_eV_per_atom": -0.426, "energy_above_hull_meV_per_atom": 0, "cohesive_energy_eV_per_atom": 5.28, "band_gap_eV": 0.0, "states_at_fermi_level_per_eV_per_atom": 0.38, "unenhanced_sommerfeld_coefficient_mJ_per_K2_per_mol_of_atoms": 0.89, "density_g_per_cm3": 15.49, "volume_Å3_per_atom": 13.72, "magnetic_order": "none", "formation_energy_with_spin_orbit_eV_per_atom": -0.408, "band_gap_with_spin_orbit_eV": 0.0, "states_at_fermi_level_with_spin_orbit_per_eV_per_atom": 0.4, "dimensions_of_bonding": 3, "is_polar": false, "nearest_neighbours_Å": {"Pt–Cu": 2.63, "Ti–Pt": 2.63}, "neighbours": {"Ti": "8 Pt (4 at 2.63 and 4 at 2.67 Å) and 4 Cu at 2.80 Å [cuboctahedron]", "Pt1": "2 Ti at 2.63 Å, 6 Cu (2 at 2.65, 2 at 2.66 and 2 at 2.69 Å) and 4 Pt at 2.76 Å [cuboctahedron]", "Pt2": "7 Cu at 2.63 to 2.68 Å, 1 Ti at 2.67 Å and 4 Pt at 2.76 Å [cuboctahedron]", "Cu1": "8 Pt (4 at 2.65 and 4 at 2.69 Å) and 4 Cu at 2.73 Å [cuboctahedron]", "Cu2": "8 Pt (2 at 2.63, 2 at 2.66 and 4 at 2.67 Å), 2 Cu at 2.69 Å and 2 Ti at 2.80 Å [cuboctahedron]", "Cu3": "8 Pt (6 at 2.65 and 2 at 2.68 Å) and 4 Cu (2 at 2.73 and 2 at 2.83 Å) [cuboctahedron]"}, "shortest_distances_of_other_pairs_Å": {"Ti–Ti": 3.9}, "lowest_mixture_of_other_formulas": [{"formula": "PtCu3", "space_group": "Pm-3m", "share_of_atoms": 0.5, "formation_energy_eV_per_atom": -0.158, "structure_is_from": "the Materials Project"}, {"formula": "Ti2Pt9Cu", "space_group": "P4/mmm", "share_of_atoms": 0.5, "formation_energy_eV_per_atom": -0.691, "structure_is_from": "Alexandria"}], "energy_above_that_mixture_meV_per_atom": -2}, "notes_on_the_results": {"notes": ["The relaxed crystal is itself among the listed phases, one from Alexandria.", "No lower state came from starting with parallel spins."]}, "run_times": {"relaxation_and_ground_state": ["The learned potential PET-MAD, first guess at the structure, which DFT may not use (12 atoms): 11 s on 4 vCPUs (Intel Xeon).", "Our DFT code, r²SCAN single point, 5 runs (12 atoms): from 7 s (225 k-points, light settings) to 41 s (540 k-points) on 4 vCPUs, summing to 1.7 min.", "Our DFT code, r²SCAN relaxation, 2 runs (12 atoms): 25 s (240 k-points, 5 steps) and 76 s (540 k-points, 4 steps) on 4 vCPUs (Intel Xeon).", "Our DFT code, r²SCAN single point with band energies (12 atoms, 300 k-points, bands at 244 k-points): 1.7 min on 4 vCPUs (AMD EPYC 7R43).", "Our DFT code, r²SCAN single point with density of states (12 atoms, 108 k-points, 864-point k-mesh for the density of states): 49 s on 4 vCPUs (Intel Xeon Platinum 8488C).", "Our DFT code, r²SCAN+SOC single point with density of states (12 atoms, 108 k-points, 864-point k-mesh for the density of states): 40 s on 16 vCPUs (Intel Xeon).", "Together these used 35 vCPU-minutes."]}}